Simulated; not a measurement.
{"material": "amorphous Si₄₉Al₂₁Ge₁₅Zn₁₅ oxide", "family": "silicate glasses and oxynitrides", "design": {"base": "Si", "second": "Zn", "second_percent": 15, "third": "Al", "third_percent": 21, "fourth": "Ge", "fourth_percent": 15, "nitrogen": 0}, "nominal_atomic_percent": {"Al": 7.65, "Ge": 5.46, "O": 63.57, "Si": 17.85, "Zn": 5.46}, "method": "One cell of this glass, which learned potentials quenched from the melt and DFT then relaxed. One cell's values scatter about the glass's. Springs kept the hot anions from pairing. So fast a quench leaves more disorder than a real glass has, and the composition may really crystallise or unmix. VASP then calculated the cells in r²SCAN+rVV10 at one k-point, without spin. A cell counts as relaxed if no force is over 0.15 eV/Å. A learned potential proposes how the ions follow a strain or a field, and directions in which it slides are pinned. That can leave one cell's modulus a fifth too high. The moduli are Voigt's averages, an upper bound. Neighbours are counted within 1.32 times the cation's usual distance to its three nearest anions, and their means are over the cations. The mean bond length averages each kind of bond's median. The formation energy is from the elements' crystals and molecules, whose runs had their own cutoff and k-meshes, with no correction. The electrons' responses are plain r²SCAN's. The spectrum is of independent electrons on a finer mesh, with the empty bands raised by HSE06's shift. Tauc's line is fitted where α is 30,000 to 200,000 per cm, and no gap is given where it ends well below the cells' lowest transitions. The index is at 633 nm, from ε∞ in a finite field, with that spectrum's dispersion.", "check_against_measurements": {"summary": "Against measurements on dense films and bulk glasses of oxides and oxynitrides, this method's mean error, and its root-mean-square error in a change, were: density 1% low and 5% (45 cases); Young's modulus 18% low and 21% (29 cases); index 1% high and 3% (34 cases); dielectric constant κ 3% low and 37% (76 cases); Tauc gap 13% low and 23% (31 cases, and 1 with no value). Over amorphous materials of all sorts, they were 1% high and 2% for 50 bond lengths, and 1% high and 13% for 53 coordination numbers. No formation energy or thermal conductivity was compared.", "properties": {"density": {"bar": "met", "least_change_taken_as_resolved": "12%"}, "Young's modulus": {"bar": "missed, with an error in a change of 21% (23% among films), against a bar of 11% and 64% for predicting no change", "least_change_taken_as_resolved": "26%"}, "refractive index": {"bar": "missed, with an error in a change of 4.1% among films, against a bar of 3.5% and 19% for predicting no change", "least_change_taken_as_resolved": "7%"}, "dielectric constant κ": {"bar": "missed, with an error in a change of 37% (45% among films), against a bar of 15% and 90% for predicting no change", "least_change_taken_as_resolved": "45%"}, "Tauc gap": {"bar": "missed, with an error in a change of 23%, against a bar of 9% and 39% for predicting no change", "least_change_taken_as_resolved": "26%"}, "mean bond length": {"bar": "missed, with an error in a change of 2.7% among films, against a bar of 2% and 22% for predicting no change", "least_change_taken_as_resolved": "4%"}, "mean coordination number": {"bar": "missed, with an error in a change of 13% (15% among films), against a bar of 10% and 69% for predicting no change", "least_change_taken_as_resolved": "17%"}}}, "atoms_in_the_cell": {"Al": 8, "Ge": 6, "O": 65, "Si": 18, "Zn": 5}, "density_g_per_cm3": 2.819, "youngs_modulus_gpa": 60.505, "mean_coordination": 4.081, "mean_bond_length_angstrom": 1.736, "formation_energy_ev_per_atom": -2.639, "static_dielectric_constant": 4.91, "refractive_index": 1.542, "tauc_gap_ev": 4.811, "bulk_modulus_gpa": 41.011, "shear_modulus_gpa": 24.123, "electronic_dielectric_constant": 2.344, "hse06_gap_between_levels_at_gamma_ev": 4.46, "failures": [], "structure_from_the_learned_potential": {"cubic_cell_side_angstrom": 11.434, "positions_angstrom": {"Al": [[1.348, 3.986, 5.848], [1.118, 2.244, 8.589], [4.432, 9.979, 8.917], [2.079, 4.948, 2.79], [5.1, 4.149, 3.491], [4.6, 0.027, 1.574], [0.83, 5.563, 8.543], [9.173, 9.422, 10.337]], "Ge": [[0.204, 1.644, 3.83], [4.054, 3.014, 7.531], [9.822, 10.46, 5.621], [0.068, 6.509, 4.41], [9.754, 5.271, 6.504], [10.028, 3.049, 10.326]], "O": [[5.791, 2.899, 4.438], [3.195, 10.924, 9.731], [0.195, 6.482, 9.799], [1.147, 4.776, 1.288], [1.122, 4.004, 9.205], [5.82, 4.259, 1.88], [2.733, 5.041, 5.734], [7.775, 5.695, 0.855], [9.347, 0.359, 6.716], [0.879, 4.943, 4.165], [10.643, 2.286, 8.879], [0.731, 0.194, 3.094], [3.544, 4.133, 11.421], [8.842, 8.924, 8.701], [1.658, 11.249, 0.556], [5.812, 5.09, 10.755], [9.102, 0.481, 1.615], [10.081, 6.793, 0.427], [0.114, 5.0, 6.931], [9.483, 4.689, 10.426], [5.121, 0.318, 4.891], [4.957, 4.259, 6.7], [11.336, 2.875, 0.094], [0.511, 2.82, 2.616], [7.851, 9.275, 11.431], [1.959, 6.891, 7.813], [1.192, 7.539, 0.512], [1.546, 9.28, 2.427], [5.333, 1.393, 2.404], [3.686, 5.688, 9.204], [11.408, 7.241, 2.859], [4.376, 6.814, 6.826], [8.98, 3.769, 6.516], [7.013, 0.303, 0.005], [9.917, 6.092, 4.954], [3.298, 11.113, 2.645], [2.258, 2.932, 7.227], [0.137, 10.703, 5.613], [3.432, 3.882, 2.927], [2.506, 6.742, 2.707], [9.233, 8.907, 6.114], [5.9, 10.025, 9.803], [9.909, 4.443, 1.633], [9.416, 11.25, 10.32], [4.518, 3.243, 9.195], [2.652, 0.192, 5.979], [9.857, 1.589, 3.968], [1.033, 7.587, 5.411], [11.093, 7.984, 7.622], [10.793, 8.92, 10.644], [7.433, 0.892, 3.782], [8.7, 2.204, 11.034], [5.471, 6.842, 1.371], [3.887, 8.326, 9.001], [4.681, 1.484, 7.145], [0.738, 0.541, 7.862], [4.631, 10.35, 7.203], [1.911, 1.735, 10.102], [3.882, 1.116, 0.321], [1.759, 9.49, 7.197], [9.304, 10.521, 3.953], [8.99, 6.521, 7.464], [0.465, 2.458, 5.354], [5.419, 10.053, 1.041], [4.935, 5.704, 4.411]], "Si": [[4.427, 4.566, 10.127], [8.56, 0.656, 0.051], [5.888, 1.384, 3.933], [9.274, 5.428, 0.46], [6.183, 5.509, 0.866], [3.619, 7.003, 8.26], [11.299, 7.461, 11.003], [1.346, 10.999, 6.691], [1.825, 10.85, 2.14], [4.287, 0.158, 6.288], [11.343, 3.751, 1.474], [2.66, 0.481, 10.839], [8.86, 0.466, 3.216], [1.1, 8.055, 6.955], [4.249, 5.482, 5.91], [6.493, 10.147, 11.268], [1.316, 7.753, 2.084], [9.469, 8.093, 7.521]], "Zn": [[4.418, 6.912, 2.826], [4.316, 2.839, 1.278], [10.164, 0.376, 8.56], [9.593, 2.135, 5.957], [1.793, 3.624, 10.95]]}}, "structure_relaxed_by_dft": {"cubic_cell_side_angstrom": 11.413, "positions_angstrom": {"Al": [[1.341, 3.985, 5.848], [1.106, 2.241, 8.568], [4.406, 9.95, 8.897], [2.082, 4.928, 2.79], [5.104, 4.14, 3.486], [4.584, 0.025, 1.566], [0.833, 5.554, 8.529], [9.174, 9.42, 10.329]], "Ge": [[0.198, 1.641, 3.833], [4.048, 3.003, 7.521], [9.797, 10.431, 5.608], [0.071, 6.493, 4.403], [9.724, 5.264, 6.5], [10.002, 3.06, 10.293]], "O": [[5.787, 2.885, 4.431], [3.151, 10.878, 9.695], [0.204, 6.487, 9.773], [1.152, 4.765, 1.286], [1.107, 3.994, 9.193], [5.82, 4.264, 1.875], [2.735, 5.027, 5.731], [7.764, 5.719, 0.85], [9.339, 0.352, 6.71], [0.883, 4.92, 4.167], [10.616, 2.287, 8.845], [0.707, 0.185, 3.087], [3.544, 4.124, 11.411], [8.851, 8.941, 8.688], [1.641, 11.222, 0.555], [5.814, 5.082, 10.724], [9.094, 0.495, 1.607], [10.078, 6.806, 0.426], [0.117, 4.996, 6.921], [9.465, 4.707, 10.399], [5.104, 0.301, 4.871], [4.963, 4.246, 6.695], [11.301, 2.863, 0.096], [0.514, 2.811, 2.615], [7.833, 9.254, 11.401], [1.959, 6.879, 7.799], [1.22, 7.529, 0.507], [1.55, 9.26, 2.434], [5.327, 1.389, 2.389], [3.667, 5.653, 9.182], [11.391, 7.219, 2.845], [4.373, 6.805, 6.823], [8.95, 3.757, 6.514], [6.995, 0.304, 0.019], [9.893, 6.086, 4.947], [3.281, 11.118, 2.644], [2.252, 2.925, 7.217], [0.138, 10.677, 5.598], [3.437, 3.862, 2.929], [2.51, 6.717, 2.715], [9.207, 8.874, 6.091], [5.875, 10.032, 9.779], [9.887, 4.446, 1.628], [9.399, 11.242, 10.309], [4.518, 3.219, 9.188], [2.642, 0.198, 5.948], [9.83, 1.591, 3.965], [1.043, 7.584, 5.391], [11.074, 7.968, 7.599], [10.8, 8.933, 10.626], [7.414, 0.863, 3.773], [8.665, 2.223, 11.006], [5.431, 6.839, 1.345], [3.89, 8.293, 9.012], [4.673, 1.471, 7.125], [0.733, 0.544, 7.843], [4.605, 10.312, 7.183], [1.896, 1.726, 10.076], [3.869, 1.096, 0.302], [1.764, 9.479, 7.192], [9.301, 10.493, 3.93], [8.969, 6.512, 7.475], [0.452, 2.456, 5.366], [5.398, 10.024, 1.038], [4.937, 5.692, 4.407]], "Si": [[4.425, 4.548, 10.112], [8.541, 0.677, 0.051], [5.878, 1.37, 3.923], [9.263, 5.443, 0.458], [6.175, 5.514, 0.856], [3.611, 6.982, 8.255], [11.302, 7.467, 10.98], [1.344, 10.981, 6.674], [1.809, 10.83, 2.142], [4.272, 0.147, 6.269], [11.319, 3.745, 1.474], [2.636, 0.466, 10.806], [8.847, 0.463, 3.205], [1.104, 8.044, 6.939], [4.252, 5.472, 5.905], [6.475, 10.128, 11.245], [1.329, 7.731, 2.084], [9.449, 8.081, 7.508]], "Zn": [[4.424, 6.905, 2.838], [4.315, 2.822, 1.272], [10.141, 0.369, 8.545], [9.6, 2.129, 5.976], [1.792, 3.611, 10.935]]}}, "run_times": ["melt and quench on the learned potential PET-MAD-S 1.6 (with VASP's single points, to correct its pressure), 6 runs (99 to 102 atoms): 9,595 to 10,923 s each on 4 vCPUs (AMD EPYC).", "r²SCAN+rVV10 relaxation in VASP, 6 runs (99 to 102 atoms): 775 to 3,211 s each on 16 vCPUs (AMD EPYC, Intel Xeon).", "r²SCAN response to a field in VASP, 4 runs (101 to 102 atoms): 1,065 to 3,938 s each on 16 vCPUs (AMD EPYC, Intel Xeon).", "r²SCAN response to a field in VASP (again, by damped steps, as the Born charges had missed their sum rule), 3 runs (101 to 102 atoms): 1,326 to 2,166 s each on 16 vCPUs (Intel Xeon).", "r²SCAN+rVV10 force constants in VASP, 4 runs (101 to 102 atoms): 1,009 to 2,301 s each on 16 vCPUs (AMD EPYC, Intel Xeon).", "r²SCAN+rVV10 elastic constants in VASP, 6 runs (99 to 102 atoms): 1,771 to 5,900 s each on 16 vCPUs (AMD EPYC, Intel Xeon).", "HSE06 levels in VASP, 4 runs (101 to 102 atoms): 168 to 560 s each on 16 vCPUs (AMD EPYC, Intel Xeon).", "r²SCAN optical spectrum in VASP, 4 runs (101 to 102 atoms): 540 to 1,412 s each on 16 vCPUs (AMD EPYC, Intel Xeon)."]}